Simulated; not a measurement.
{"series": "Al(CH3)3Cl*, on the clean faces of conductors", "what_changes": "the face", "about": "These values are gathered from the members' own records, and the series may have further members that aren't given here. A pair of members is compared in the methods that have both. The methods disagree on it if two put it in opposite orders, each by more than any stated margin, and it's otherwise too close to tell if one is within that margin. Signs are counted likewise. A percentage is null where the mean size is within the margin. Agreement between methods doesn't show that they're right.", "quantities": [{"quantity": "the energy of Al(solid) + 3 CH4(g) + HCl(g) → Al(CH3)3Cl* + 2 H2(g), in eV", "methods_and_checks": ["Plane-wave PAW DFT. rev-vdW-DF2 made the structures and vibrations, from starts that learned potentials proposed, and r²SCAN+rVV10, optB88-vdW and RPBE are single points on those structures. optB88-vdW is close kin to rev-vdW-DF2, so their agreement shows little, and RPBE has no dispersion, so it binds large fragments too weakly. A star marks what is adsorbed. Each fragment is alone in its cell on a clean face, where a film that grows is crowded and rough. Energies are electronic, with no zero-point energy unless they say so. Against 9 binding energies of H, O and small molecules on Ru, Rh and Ir, derived from measurements, the mean absolute error was 0.33 eV (29% of the mean size) in rev-vdW-DF2, 0.49 (43%) in r²SCAN+rVV10, 0.33 (29%) in optB88-vdW and 0.29 (25%) in RPBE. In rev-vdW-DF2, all of them were too strong. RPBE's error is mostly that of NH₃ and two alkanes, which it binds too weakly or not at all. In rev-vdW-DF2, 7 differences between them of over 0.2 eV (0.61 on average) were 25% off, and 100% had the right sign. So rev-vdW-DF2 missed our pass mark (0.2 eV and 25%, with differences under 50% off and 85% right in sign). Trends between faces are barely tested. No measured case had a halogen, a precursor or a large ligand, or was on Mo or a compound. In all 26 whole reactions that were checked against tabulated enthalpies (of metal halides, carbonyls and RuO₄), all four methods put the way from the gaseous precursor to the film too far uphill, by a mean 1.6 to 1.9 eV a molecule (47% to 57% of the mean size). Their spread doesn't show this error, and how it's shared among the steps is unknown."], "members": [{"member": "Al₃Ta(110)", "rev-vdW-DF2": -0.4, "r²SCAN+rVV10": -0.31, "optB88-vdW": -0.76, "RPBE": 0.65}, {"member": "Al₃Ti(110)", "rev-vdW-DF2": -0.09, "r²SCAN+rVV10": -0.05, "optB88-vdW": -0.43, "RPBE": 0.96}, {"member": "Co(0001)", "note": "In DFT 2 of its 6 starts didn't stay whole, and the lowest of those became Al(CH3)2Cl* + CH3*, so this minimum may be a high and short-lived one, whose energy is no guide to how strongly the face binds it.", "rev-vdW-DF2": -0.82, "r²SCAN+rVV10": -1.0, "optB88-vdW": -0.83, "RPBE": 1.41}, {"member": "CoAl(110)", "note": "In DFT 2 of its 6 starts didn't stay whole, and the lowest of those became Al(CH3)2* + CH3* + Cl*, so this minimum may be a high and short-lived one, whose energy is no guide to how strongly the face binds it.", "rev-vdW-DF2": -0.17, "r²SCAN+rVV10": -0.29, "optB88-vdW": -0.44, "RPBE": 1.2}, {"member": "Cu(111)", "rev-vdW-DF2": 0.29, "r²SCAN+rVV10": 0.0, "optB88-vdW": -0.06, "RPBE": 1.66}, {"member": "D0₂₃-ZrAl₃(110)", "rev-vdW-DF2": -0.35, "r²SCAN+rVV10": -0.33, "optB88-vdW": -0.69, "RPBE": 0.64}, {"member": "IrAl(110)", "rev-vdW-DF2": -0.34, "r²SCAN+rVV10": -0.54, "optB88-vdW": -0.51, "RPBE": 1.32}, {"member": "Mo(110)", "note": "It has a pose 1.23 eV lower in rev-vdW-DF2 that counts as broken, though its Al–C distance is only 2.76 Å, so its energy depends on where a bond is taken to end. In DFT 4 of its 6 starts didn't stay whole, and the lowest of those became Al(CH3)* + 2 CH3* + Cl*, so this minimum may be a high and short-lived one, whose energy is no guide to how strongly the face binds it.", "rev-vdW-DF2": -0.8, "r²SCAN+rVV10": -0.92, "optB88-vdW": -1.08, "RPBE": 0.61}, {"member": "Mo(111)", "note": "In DFT 1 of its 5 starts didn't stay whole, and the lowest of those became Al(CH3)3* + Cl*, so this minimum may be a high and short-lived one, whose energy is no guide to how strongly the face binds it.", "rev-vdW-DF2": -1.62, "r²SCAN+rVV10": -1.91, "optB88-vdW": -1.82, "RPBE": 0.0}, {"member": "Mo(321)", "note": "In DFT 2 of its 5 starts didn't stay whole, and the lowest of those became Al(CH3)* + 2 CH3* + Cl*, so this minimum may be a high and short-lived one, whose energy is no guide to how strongly the face binds it.", "rev-vdW-DF2": -1.55, "r²SCAN+rVV10": -1.83, "optB88-vdW": -1.68, "RPBE": 0.27}, {"member": "Ni(111)", "note": "It is 0.83 eV higher in rev-vdW-DF2 in the lowest pose found with no bond past the usual limit.", "rev-vdW-DF2": -0.78, "r²SCAN+rVV10": -1.18, "optB88-vdW": -0.89, "RPBE": 1.28}, {"member": "NiAl(100)", "note": "In DFT 2 of its 5 starts didn't stay whole, and the lowest of those became Al(CH3)Cl* + 2 CH3*, so this minimum may be a high and short-lived one, whose energy is no guide to how strongly the face binds it.", "rev-vdW-DF2": -1.3, "r²SCAN+rVV10": -1.5, "optB88-vdW": -1.56, "RPBE": 0.26}, {"member": "NiAl(110)", "rev-vdW-DF2": 0.3, "r²SCAN+rVV10": 0.31, "optB88-vdW": -0.06, "RPBE": 1.47}, {"member": "Ni₂Al₃(10-11)", "note": "In DFT 3 of its 5 starts didn't stay whole, and the lowest of those became Al(CH3)2Cl* + CH3*, so this minimum may be a high and short-lived one, whose energy is no guide to how strongly the face binds it.", "rev-vdW-DF2": -0.91, "r²SCAN+rVV10": -0.98, "optB88-vdW": -1.24, "RPBE": 0.15}, {"member": "Rh(100)", "rev-vdW-DF2": -0.42, "r²SCAN+rVV10": -0.66, "optB88-vdW": -0.73, "RPBE": 1.06}, {"member": "Rh(111)", "note": "It has a pose 1.26 eV lower in rev-vdW-DF2 that counts as broken, though its Al–C distance is only 2.71 Å, so its energy depends on where a bond is taken to end. In DFT 1 of its 6 starts didn't stay whole, and the lowest of those became Al(CH3)Cl* + 2 CH3*, so this minimum may be a high and short-lived one, whose energy is no guide to how strongly the face binds it.", "rev-vdW-DF2": -0.21, "r²SCAN+rVV10": -0.45, "optB88-vdW": -0.52, "RPBE": 1.29}, {"member": "Rh(211)", "note": "It has a pose 0.72 eV lower in rev-vdW-DF2 that counts as broken, though its Al–C distance is only 2.72 Å, so its energy depends on where a bond is taken to end. In DFT 1 of its 6 starts didn't stay whole, and the lowest of those became Al(CH3)Cl* + 2 CH3*, so this minimum may be a high and short-lived one, whose energy is no guide to how strongly the face binds it.", "rev-vdW-DF2": -0.64, "r²SCAN+rVV10": -0.98, "optB88-vdW": -0.91, "RPBE": 1.02}, {"member": "Ru(0001)", "note": "It is 1.31 eV higher in rev-vdW-DF2 in the lowest pose found with no bond past the usual limit. In DFT 1 of its 6 starts didn't stay whole, and the lowest of those became Al(CH3)2Cl* + CH3*, so this minimum may be a high and short-lived one, whose energy is no guide to how strongly the face binds it.", "rev-vdW-DF2": -1.87, "r²SCAN+rVV10": -2.28, "optB88-vdW": -1.9, "RPBE": 0.23}, {"member": "RuAl(100)", "rev-vdW-DF2": -1.34, "r²SCAN+rVV10": -1.43, "optB88-vdW": -1.58, "RPBE": 0.16}, {"member": "RuAl(110)", "note": "In DFT 1 of its 3 starts didn't stay whole, and the lowest of those became Al(CH3)2* + CH3* + Cl*, so this minimum may be a high and short-lived one, whose energy is no guide to how strongly the face binds it.", "rev-vdW-DF2": -0.34, "r²SCAN+rVV10": -0.48, "optB88-vdW": -0.61, "RPBE": 1.23}, {"member": "W(110)", "note": "It is 1.35 eV higher in rev-vdW-DF2 in the lowest pose found with no bond past the usual limit. In DFT 2 of its 6 starts didn't stay whole, and the lowest of those became Al(CH3)2* + CH3* + Cl*, so this minimum may be a high and short-lived one, whose energy is no guide to how strongly the face binds it.", "rev-vdW-DF2": -1.92, "r²SCAN+rVV10": -2.28, "optB88-vdW": -1.98, "RPBE": -0.06}, {"member": "η₂-CuAl(001)", "rev-vdW-DF2": -0.77, "r²SCAN+rVV10": -0.83, "optB88-vdW": -1.13, "RPBE": 0.38}, {"member": "θ-CuAl₂(001)", "note": "In DFT 2 of its 6 starts didn't stay whole, and the lowest of those became Al(CH3)2Cl* + CH3*, so this minimum may be a high and short-lived one, whose energy is no guide to how strongly the face binds it.", "rev-vdW-DF2": -0.45, "r²SCAN+rVV10": -0.42, "optB88-vdW": -0.81, "RPBE": 0.58}, {"member": "θ-CuAl₂(101)", "rev-vdW-DF2": -0.1, "r²SCAN+rVV10": -0.14, "optB88-vdW": -0.45, "RPBE": 0.99}]}]}